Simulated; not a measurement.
{"formula": "C14H40Si6", "space_group": "P-1", "property": "band gap", "method": {"name": "HSE06, without phonons or spin–orbit coupling, but for the values that name the coupling", "program": "dft", "known_error": "In our tests on crystals of molecules or rare-gas atoms, HSE06's gap was 2 to 4.6 eV narrower than our G₀W₀'s and 3.8 narrower than one measured band gap, though 0.3 above one edge of absorption."}, "values": {"band_gap_eV": 6.06, "gap_type": "direct", "valence_top_at": "Γ", "conduction_bottom_at": "Γ", "least_direct_gap_eV": 6.06, "band_gap_with_spin_orbit_eV": 6.06}, "structure": {"cell": {"a": 8.38, "b": 8.236, "c": 9.02, "alpha": 103.08, "beta": 92.23, "gamma": 114.08}, "sites": [["Si", "2i", 0.078, 0.109, 0.4148], ["Si", "2i", 0.1029, 0.3147, 0.7642], ["Si", "2i", 0.3372, 0.1045, 0.6728], ["C", "2i", 0.0335, 0.3036, 0.3818], ["C", "2i", 0.0985, 0.291, 0.9665], ["C", "2i", 0.1257, 0.1213, 0.6267], ["C", "2i", 0.2586, 0.1046, 0.2995], ["C", "2i", 0.2825, 0.5486, 0.7759], ["C", "2i", 0.3678, 0.0612, 0.8651], ["C", "2i", 0.4611, 0.6849, 0.3344], ["H", "2i", 0.0023, 0.1559, 0.9729], ["H", "2i", 0.0078, 0.7205, 0.7405], ["H", "2i", 0.0647, 0.3957, 0.0375], ["H", "2i", 0.0675, 0.6747, 0.5551], ["H", "2i", 0.0681, 0.6827, 0.285], ["H", "2i", 0.1549, 0.4315, 0.4152], ["H", "2i", 0.2274, 0.3121, 0.0192], ["H", "2i", 0.2174, 0.0916, 0.1793], ["H", "2i", 0.2558, 0.6539, 0.8543], ["H", "2i", 0.2471, 0.9607, 0.8917], ["H", "2i", 0.2956, -0.0071, 0.3033], ["H", "2i", 0.294, 0.5819, 0.6652], ["H", "2i", 0.3365, 0.9446, 0.5549], ["H", "2i", 0.3537, 0.7231, 0.3648], ["H", "2i", 0.3771, 0.2347, 0.34], ["H", "2i", 0.4109, 0.5611, 0.8214], ["H", "2i", 0.4149, 0.1878, 0.9583], ["H", "2i", 0.4675, 0.0076, 0.8662], ["H", "2i", 0.4141, 0.5831, 0.2225], ["H", "2i", 0.4843, 0.6173, 0.4185]], "relaxed_in": "r²SCAN+rVV10", "starting_structure": "a measured one from the Crystallography Open Database"}, "ground_state": {"method": "r²SCAN+rVV10", "program": "dft", "energy_above_hull_meV_per_atom": 52, "band_gap_eV": 5.18, "magnetic_order": "none"}, "notes_on_the_results": {"notes": ["Spin–orbit coupling doesn't change the gap in r²SCAN on this structure, and so is taken not to change HSE06's.", "The remaining notes are on the crystal's structure and ground state.", "Its volume ends 7% smaller than in the measured structure from which it began. The calculation leaves out thermal and zero-point expansion."]}, "run_times": {"this_property": ["HSE06 single point with band energies (60 atoms, 12 k-points, bands at 6 k-points): 32 s on 16 vCPUs (AMD EPYC).", "r²SCAN single point, 2 runs (60 atoms): 6 s (18 k-points) and 24 s (80 k-points) on 16 vCPUs.", "r²SCAN single point with band energies, 2 runs (60 atoms, 18 k-points): 8 s (bands at 15 k-points) and 19 s (bands at 106 k-points) on 16 vCPUs (AMD EPYC).", "r²SCAN+SOC single point with band energies (60 atoms, 18 k-points, with a search for the band edges over many further k-points): 22 s on 16 vCPUs (AMD EPYC).", "Together these used 30 vCPU-minutes.", "Of these, the runs added for a study of the band edges with spin–orbit coupling (methods run: r²SCAN, r²SCAN+SOC) used 21 vCPU-minutes.", "A calculation may also rest on runs that weren't added for it."]}}